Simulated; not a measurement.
{"formula": "MgGaAlSe4", "space_group": "I-4", "property": "phonon spectrum", "method": {"name": "harmonic phonons by finite displacements in r²SCAN+rVV10", "program": "The DFT code for the forces and phonopy 4.13 for the interpolation, with our own scripts for the force constants and sums", "known_error": "In our tests of r²SCAN on insulators without moments, the highest optical frequency at Γ, without any longitudinal shift, was typically 1.3% from the measured one (91 crystals) and the entropy at 298 K 1.2% (62), with nine in ten within about 6 and 4%, but one soft polar mode was 30% too low."}, "notes": ["The force constants are from frozen waves at 4 distinct wavevectors, on a superlattice that is at least 11 Å across.", "The LO–TO splitting is from Born charges and ε∞ found by perturbation theory with r²SCAN.", "The optical frequencies at Γ are without the shift of the longitudinal modes.", "The sums over the modes are given whether or not the crystal survives to each temperature, and leave out anharmonicity and thermal expansion.", "An instability between the calculated wavevectors could be missed, as could a weak one to a uniform strain.", "The Debye temperature is that of a Debye spectrum with the same mean frequency, and can lie far from the usual one, which rests on the sound waves.", "The dispersion's lines are in the reciprocal axes of the conventional cell, and run from Γ up to the wave that doubles the primitive cell. A point with * is interpolated, which is least sure for the lowest branches, and can make a real mode imaginary. At ζ = 0 the longitudinal modes have their shift for that direction.", "Wavevectors q are in the reciprocal axes of the conventional cell.", "The remaining notes are on the crystal's structure and ground state.", "The gap in r²SCAN+rVV10 is typically 20 to 30% too narrow, by our tests."], "structure": {"cell": {"a": 5.729, "c": 10.701}, "sites": [["Mg", "2a", 0, 0, 0], ["Ga", "2b", 0, 0, 0.5], ["Al", "2c", 0, 0.5, 0.25], ["Se", "8g", 0.2335, 0.2419, 0.636]], "relaxed_in": "r²SCAN+rVV10", "starting_structure": "a calculated one, made by putting other elements into a structure from the Materials Project or the Crystallography Open Database and relaxing it with the learned potential PET-OMat"}, "values": {"has_imaginary_modes": false, "highest_frequency_cm-1": 394, "optical_frequencies_at_gamma_cm-1": [83, 83, 104, 118, 118, 134, 135, 181, 209, 238, 238, 252, 276, 276, 284, 329, 369, 369], "highest_longitudinal_frequency_at_gamma_cm-1": 394, "frequencies_at_zone_boundary_cm-1": {"q = (1/2, 0, 1/2)": [47, 62, 75, 82, 90, 95, 106, 115, 135, 142, 168, 198, 243, 244, 252, 275, 283, 292, 328, 376, 390], "q = (1/2, 1/2, 0)": [50, 59, 66, 71, 75, 81, 101, 106, 139, 162, 191, 196, 238, 246, 255, 277, 285, 288, 334, 374, 387], "q = (0, 0, 1)": [68, 68, 81, 81, 82, 89, 91, 91, 113, 140, 183, 202, 239, 239, 254, 279, 279, 312, 349, 385, 385]}, "dispersion_cm-1": {"(ζ, 0, 0)": {"ζ = 0": [0, 0, 0, 83, 85, 104, 118, 120, 134, 135, 181, 209, 239, 245, 252, 276, 284, 296, 329, 369, 394], "ζ = 1/4*": [33, 40, 50, 78, 89, 97, 113, 119, 135, 135, 178, 205, 241, 246, 249, 276, 282, 295, 327, 372, 392], "ζ = 1/2*": [55, 60, 70, 78, 85, 99, 108, 115, 132, 141, 172, 196, 243, 248, 249, 276, 282, 290, 329, 377, 389], "ζ = 3/4*": [64, 70, 75, 83, 87, 91, 94, 103, 122, 145, 180, 192, 241, 244, 252, 280, 282, 298, 342, 382, 387], "ζ = 1": [68, 68, 81, 81, 82, 89, 91, 91, 113, 140, 183, 202, 239, 239, 254, 279, 279, 312, 349, 385, 385]}, "(ζ, ζ, 0)": {"ζ = 0": [0, 0, 0, 83, 85, 104, 118, 120, 134, 135, 181, 209, 239, 245, 252, 276, 284, 296, 329, 369, 394], "ζ = 1/8*": [23, 29, 39, 82, 85, 99, 115, 119, 134, 136, 180, 207, 239, 246, 252, 276, 282, 296, 328, 371, 392], "ζ = 1/4*": [43, 55, 66, 79, 81, 90, 102, 116, 135, 142, 181, 203, 240, 248, 250, 277, 281, 295, 327, 375, 388], "ζ = 3/8*": [52, 63, 67, 76, 78, 86, 90, 111, 137, 153, 188, 199, 240, 247, 253, 277, 284, 290, 331, 376, 386], "ζ = 1/2": [50, 59, 66, 71, 75, 81, 101, 106, 139, 162, 191, 196, 238, 246, 255, 277, 285, 288, 334, 374, 387]}, "(0, 0, ζ)": {"ζ = 0": [0, 0, 0, 83, 83, 105, 118, 118, 134, 137, 181, 209, 239, 239, 259, 276, 276, 310, 351, 369, 369], "ζ = 1/4*": [21, 21, 31, 83, 83, 102, 115, 115, 129, 140, 182, 207, 239, 239, 259, 276, 276, 310, 351, 371, 371], "ζ = 1/2*": [41, 41, 59, 84, 84, 94, 106, 106, 122, 142, 186, 201, 239, 239, 257, 277, 277, 311, 350, 377, 377], "ζ = 3/4*": [58, 58, 80, 83, 83, 86, 96, 96, 116, 141, 185, 201, 239, 239, 255, 279, 279, 312, 350, 383, 383], "ζ = 1": [68, 68, 81, 81, 82, 89, 91, 91, 113, 140, 183, 202, 239, 239, 254, 279, 279, 312, 349, 385, 385]}}, "density_of_states": {"bin_width_cm-1": 20, "percent_of_modes": [0, 1, 6, 10, 14, 7, 5, 4, 3, 6, 1, 1, 13, 5, 9, 1, 4, 1, 4, 5]}, "mean_frequency_cm-1": 190, "mean_frequency_by_element_cm-1": {"Mg": 246, "Ga": 178, "Al": 316, "Se": 147}, "debye_temperature_of_the_mean_frequency_K": 364, "widest_gap_cm-1": 29, "branch_groups": [{"branches": 12, "range_cm-1": [0, 209], "kinetic_energy_percent": {"Se": 79, "Ga": 11}}, {"branches": 3, "range_cm-1": [238, 259], "kinetic_energy_percent": {"Ga": 50, "Se": 46}}, {"branches": 3, "range_cm-1": [275, 312], "kinetic_energy_percent": {"Mg": 72, "Se": 22}}, {"branches": 1, "range_cm-1": [326, 351], "kinetic_energy_percent": {"Al": 77, "Se": 15}}, {"branches": 2, "range_cm-1": [369, 394], "kinetic_energy_percent": {"Al": 81, "Se": 15}}], "zero_point_energy_meV_per_atom": 35.3, "vibrational_free_energy_meV_per_atom": {"50 K": 35, "100 K": 30, "200 K": 12, "298 K": -18, "600 K": -149, "1000 K": -383}, "vibrational_entropy_J_per_K_mol_atoms": {"50 K": 4.2, "100 K": 11.7, "200 K": 24.1, "298 K": 32.9, "600 K": 49.5, "1000 K": 62.1}, "isochoric_heat_capacity_J_per_K_mol_atoms": {"50 K": 7.5, "100 K": 14.4, "200 K": 20.8, "298 K": 22.9, "600 K": 24.4, "1000 K": 24.7}, "isochoric_specific_heat_at_298_K_J_per_g_K": 0.366, "mean_on_site_force_constant_N_per_m": {"Mg": 96, "Ga": 161, "Al": 177, "Se": 132}, "rms_displacement_along_one_axis_at_298_K_Å": {"Mg": 0.119, "Ga": 0.103, "Al": 0.106, "Se": 0.106}, "rms_displacement_along_one_axis_at_0_K_Å": {"Mg": 0.061, "Ga": 0.044, "Al": 0.053, "Se": 0.045}, "rms_displacement_by_axis_at_298_K_Å": {"Mg": {"c": 0.13, "perpendicular to c": 0.113}, "Ga": {"c": 0.104, "perpendicular to c": 0.102}, "Al": {"c": 0.098, "perpendicular to c": 0.109}, "Se": {"c": 0.107, "perpendicular to c": 0.106}}}, "ground_state": {"method": "r²SCAN+rVV10", "program": "dft", "energy_above_hull_meV_per_atom": 1, "magnetic_order": "none"}, "notes_on_the_results": {"notes": ["The zone's boundary is listed only where a wave doubles the cell. The softest mode there has 70% of its kinetic energy on Se and 18% on Ga. Se moves furthest."]}, "run_times": {"this_property": ["r²SCAN+rVV10 single point, 13 runs (7 atoms, 128 k-points): 11 to 21 s each on 4 vCPUs (AMD EPYC), summing to 3.9 min.", "r²SCAN+rVV10 single point, 38 runs (14 atoms, 64 k-points): 9 to 19 s each on 16 vCPUs, summing to 8.0 min.", "r²SCAN DFPT permittivity and Born charges with their ground state (7 atoms, 5×5×5 k-mesh, further k-points of its own for the field's response): 15 s on 16 vCPUs (AMD EPYC).", "phonopy, phonon spectrum and thermal properties from given force constants (7 atoms): 2 s on 4 vCPUs (AMD EPYC).", "phonopy, phonon density of states from given force constants (7 atoms): 2 s on 4 vCPUs (AMD EPYC).", "phonopy, phonon dispersion from given force constants (7 atoms): 2 s on 4 vCPUs (AMD EPYC).", "Together these used 2.5 vCPU-hours."]}}